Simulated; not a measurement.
{"formula": "NbSi", "space_group": "Cmcm", "property": "electric field gradients and quadrupole couplings", "method": {"name": "r²SCAN", "program": "dft", "known_error": "In our tests on 74 crystals, 83 quadrupole couplings of various elements lay typically 10% from the measured ones, and within 25% four times in five, though small ones can be far off."}, "notes": ["The gradients are for atoms at rest. Vzz is the tensor's principal value of largest size. A coupling is the size of eQVzz/h, for the isotope's tabulated quadrupole moment Q (Stone, IAEA, INDC(NDS)-0833, 2021)."], "caution": "Some of these results are doubtful; see the notes after them.", "structure": {"cell": {"a": 3.511, "b": 9.408, "c": 3.716}, "sites": [["Nb", "4c", 0, 0.1418, 0.25], ["Si", "4c", 0, 0.4205, 0.25]], "relaxed_in": "r²SCAN", "starting_structure": "a calculated one from the Alexandria database"}, "values": {"sites": {"Nb": {"Vzz_1e21_V_per_m2": -3.67, "asymmetry": 0.71, "Vzz_axis": "along b (towards a neighbouring Si)", "isotope": "93Nb", "quadrupole_coupling_size_MHz": 28.4, "highest_NQR_line_MHz": 4.53}, "Si": {"Vzz_1e21_V_per_m2": -0.77, "asymmetry": 0.38}}}, "ground_state": {"method": "r²SCAN", "program": "dft", "energy_above_hull_meV_per_atom": 41, "magnetic_order": "none"}, "notes_on_the_results": {"notes": ["By Löwdin's projections, Nb's d orbitals hold 4.54 electrons, and dxy + dx²−y² − (dxz + dyz)/2 − dz² is −0.08, with z along the axis of Vzz. These counts move charge from anions to cations, so they compare only between sites with like neighbours, and to about 0.03 electron. A positive imbalance makes Vzz more positive, but uneven p orbitals, which aren't counted, often outweigh it.", "At Si, a coarser mesh of k-points may change the gradient by up to a quarter, or by 0.04 × 10²¹ V/m² where it is small."]}, "run_times": {"this_property": ["r²SCAN single point with electric field gradients, 2 runs (4 atoms): 7 s (6,600 k-points) and 17 s (16,416 k-points) on 16 vCPUs (AMD EPYC).", "r²SCAN single point (4 atoms, 3,600 k-points): 30 s on 4 vCPUs (Intel Xeon).", "Together these used 8.4 vCPU-minutes."]}}